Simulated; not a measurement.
{"formula": "Li3V2(PO4)3", "space_group": "P2_1/c", "property": "Bader charges", "method": {"name": "r²SCAN+U (U = 1 eV on V), with Bader's analysis of the density", "program": "our DFT code", "known_error": "In our tests on over 100 crystals, our DFT code's and VASP's mean charges of an element differed by 0.01 e in the median, and by about 0.3 e at most, in perchlorates, where our DFT code's match a calculation with all the electrons."}, "notes": ["Sites are numbered by element in the order of the structure's list, and are given only where an element's atoms differ by 0.05 e or more.", "A Bader charge is not an oxidation state: in a salt it's usually smaller, and in an alloy it also counts how the atoms share the space.", "Our own script averages the atoms' charges, and gives any maximum of the density on a bond between two like atoms of a non-metal or metalloid to those atoms.", "The remaining notes are on the crystal's structure and ground state.", "In our tests on oxides, the gap in r²SCAN with a U missed measured ones by 0.5 eV on average, and was about as often too wide as too narrow.", "r²SCAN+U can choose the wrong magnetic order, or give one to a crystal that really has none."], "caution": "The crystal's structure or ground state is in some doubt; see the notes after the results.", "structure": {"cell": {"a": 8.593, "b": 8.626, "c": 14.721, "beta": 124.97}, "sites": [["Li", "4e", 0.0315, 0.2241, 0.3236], ["Li", "4e", 0.31, 0.1956, 0.2388], ["Li", "4e", 0.3812, 0.5835, 0.3034], ["V", "4e", 0.1362, 0.5409, 0.3885], ["V", "4e", 0.3654, 0.5312, 0.1114], ["P", "4e", 0.0445, 0.101, 0.6488], ["P", "4e", 0.25, 0.6153, 0.6468], ["P", "4e", 0.4572, 0.2497, 0.9931], ["O", "4e", 0.032, 0.2376, 0.1893], ["O", "4e", 0.092, 0.5225, 0.2381], ["O", "4e", 0.095, 0.5902, 0.6674], ["O", "4e", 0.1323, 0.5521, 0.9589], ["O", "4e", 0.1701, 0.5929, 0.5255], ["O", "4e", 0.2257, 0.1099, 0.6496], ["O", "4e", 0.2631, 0.1709, 0.9349], ["O", "4e", 0.3222, 0.7164, 0.1825], ["O", "4e", 0.3825, 0.6331, 0.4331], ["O", "4e", 0.4108, 0.0047, 0.2167], ["O", "4e", 0.4724, 0.1276, 0.5726], ["O", "4e", 0.4736, 0.1851, 0.4015]], "relaxed_in": "r²SCAN+U (U = 1 eV on V)", "starting_structure": "a measured one from the Crystallography Open Database"}, "values": {"mean_charges_e": {"Li": 0.91, "V": 2.07, "P": 3.9, "O": -1.55}, "charges_of_unlike_sites_e": {"O1": -1.58, "O2": -1.57, "O3": -1.54, "O4": -1.54, "O5": -1.51, "O6": -1.55, "O7": -1.56, "O8": -1.55, "O9": -1.54, "O10": -1.58, "O11": -1.49, "O12": -1.54}, "mean_basin_volumes_Å3": {"Li": 3.3, "V": 8.0, "P": 2.8, "O": 15.7}}, "ground_state": {"method": "r²SCAN+U", "program": "our DFT code", "energy_above_hull_meV_per_atom": 5, "magnetic_order": "ferromagnetic", "kind_of_order_is_decided_in_this_method": false}, "notes_on_the_results": {"notes": ["The remaining notes are on the crystal's structure and ground state.", "The magnetic order is undecided, since the lowest states are too close to rank with confidence."]}, "run_times": {"this_property": ["Our DFT code, r²SCAN+U single point with Bader charges (80 atoms, 64 k-points, spin-polarised): 7.2 min on 16 vCPUs (AMD EPYC)."]}}